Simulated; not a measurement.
{"reaction": "ZrCp2Cl2 + HF → ZrCp2FCl + HCl", "what": "Exchange of Cl in dichlorobis(cyclopentadienyl)zirconium with HF, in the gas", "ligands": {"Cp": "cyclopentadienyl"}, "about": "Each species is calculated as one uncharged molecule in vacuum, in its lowest form found, whatever its form in a real solid, liquid or vapour. Molecules are chosen to fill series, and some have never been made.", "series": ["Exchange of Cl in MCp2Cl2 with HF, in the gas", "Exchange of Cl in ZrCp2Cl2 with a co-reactant, in the gas"], "method": {"program": "The DFT code, in Gaussian basis sets, with all electrons and scalar relativity (X2C).", "structures": "Shapes, conformers and spins were searched with the learned potential OrbMol-v2. The lowest few of each spin were then relaxed in PBE0-D3(BJ), which also gave the harmonic vibrations. That used x2c-TZVPPall on C and H, and the energies' basis on other atoms.", "energies": "Single points on those structures, each with a search for lower electronic states, in x2c-TZVPPall (quadruple zeta from K on) with added diffuse functions, and with no counterpoise correction. Open shells are unrestricted, and so is a singlet where that lowers it. Each species has the spin that is lowest in ωB97M-V, which is the main method. ωB97M(2) is a double hybrid.", "CCSD(T)": "On restricted Hartree–Fock orbitals, in x2c-TZVPPall, plus MP2's change on going to x2c-QZVPPall with added diffuse functions. Hf to Hg instead have cc-pwCVTZ-PP and cc-pwCVQZ-PP, with core potentials. The valence is correlated, with any shells just under it, and the rest is frozen. It isn't extrapolated to a complete basis.", "thermal_terms": "An ideal gas at 1 bar, of rigid rotors with PBE0-D3(BJ)'s unscaled harmonic vibrations. The entropy of modes under about 100 cm⁻¹ is damped by Grimme's formula. Only one conformer counts, so entropies and free energies of floppy molecules are rough. All the methods share these terms, and the spin–orbit shift.", "charges_and_bond_orders": "Intrinsic charges and spin populations come from the DFT code's own form of intrinsic atomic orbitals, and bond orders are Wiberg–Mayer indices in similar orbitals.", "spin_orbit_coupling": "Its shift is that of self-consistent two-component PBE0, in a triple-zeta basis with spin–orbit core potentials on heavy atoms. A light degenerate radical has its first-order lowering instead, and a free F, Cl or Br atom has its hydride's shift plus that lowering (an atom's from the DFT code's built-in PBE atom)."}, "check_against_measurements": "This reaction counts as unchecked, as the check had too few cases like it. On 30 measured exchange enthalpies (nearly all the mean, per ligand, of replacing all of a centre's halides, methyls or hydrides with HF or water), ωB97M-V is off by a mean of 5 kJ/mol (11%), and passes the marks that were set beforehand.", "check_of_the_search": "Of 139 random reactions that were searched again, with 2.5 times the effort and other random starts, 0 of 263 species and 2 of 32 saddles came out over 4 kJ/mol lower. The largest fall in a barrier was 41 kJ/mol (13%). The reaction enthalpies moved by a mean of 0.1 kJ/mol (0.04%). That leaves out 1 whose repeat hadn't ended.", "products_less_reactants": {"enthalpy_at_298_K_kJ_per_mol": {"ωB97M-V": -10.4, "PBE0-D3(BJ)": -2.5, "r²SCAN-D4": -14.7, "ωB97M(2)": -6.1, "CCSD(T)": -2.2}, "agreement": "The 5 values leave its sign open, as at least one is within 4 kJ/mol of zero. They span 12 kJ/mol, or 120% of ωB97M-V's.", "its_parts_kJ_per_mol": {"ωB97M-V electronic energy": -4.0, "spin–orbit shift": 0.0, "PBE0-D3(BJ) zero-point energy": -5.7, "heating to 298 K": -0.7}, "PBE0-D3(BJ)_entropy_at_298_K_J_per_mol_K": 12, "ωB97M-V_Gibbs_energy_at_1_bar_kJ_per_mol": {"298 K": -14, "500 K": -17, "700 K": -19}, "D3(BJ)_dispersion's_part_of_PBE0's_value_kJ_per_mol": 8.1}, "barrier": {"path": "One step, in the reactant's spin, in which one molecule of the co-reactant binds to the centre, and passes a hydrogen to the leaving ligand's donor atom. No other mechanism was searched, and one may be faster. Any complex of the two reactants isn't calculated here. Where a Lewis acid meets a base such as NH3 or H2O, the barrier from their complex can be higher by 100 kJ/mol or more.", "search": "It's the lowest found in 32 tries with the learned potential OrbMol-v2, refined in PBE0-D3(BJ). Only the potential's own saddle, which lies close by, was followed downhill to both sides.", "check_against_measurements": "This kind of step is unchecked, as the check had no such case. A check on 9 measured activation energies (of β-hydride elimination from alkyls of B, Al and Ga, and of the decay of SiH4, Si2H6 and GeH4) missed its marks, as only 5 gave a saddle in PBE0. With ωB97M-V added for such saddles, 9 of the same cases give one, and ωB97M-V is off by a mean of 10 kJ/mol (6.3%), and most on Si2H6, whose saddle lies under its products. Its changes between like molecules are 83% off, and too few are clear for a verdict.", "from_the_separate_reactants_to_the_saddle_without_tunnelling": {"enthalpy_at_298_K_kJ_per_mol": {"ωB97M-V": 9.8, "PBE0-D3(BJ)": 10.7, "r²SCAN-D4": -0.5, "ωB97M(2)": 16.3, "CCSD(T)": 18.6}, "agreement": "The 5 values leave its sign open, as at least one is within 4 kJ/mol of zero. They span 19 kJ/mol, or 195% of ωB97M-V's.", "its_parts_kJ_per_mol": {"ωB97M-V electronic energy": 16.5, "spin–orbit shift": 0.0, "PBE0-D3(BJ) zero-point energy": -0.8, "heating to 298 K": -5.9}, "PBE0-D3(BJ)_entropy_at_298_K_J_per_mol_K": -153, "ωB97M-V_Gibbs_energy_at_1_bar_kJ_per_mol": {"298 K": 56, "500 K": 87, "700 K": 119}, "D3(BJ)_dispersion's_part_of_PBE0's_value_kJ_per_mol": -7.0}, "saddle_in_PBE0-D3(BJ)": {"imaginary_wavenumber_cm⁻¹": 171, "breaking": [{"bond": "F–H", "length_Å": 1.112, "order": 0.39}, {"bond": "Zr–Cl", "length_Å": 3.094, "order": 0.21}], "forming": [{"bond": "Cl–H", "length_Å": 1.565, "order": 0.47}, {"bond": "Zr–F", "length_Å": 2.173, "order": 0.36}], "moving_hydrogen's_intrinsic_charge_e": 0.35, "centre's_intrinsic_charge_e": 1.37, "atoms_Å": "Zr 0.000 0.000 0.000; C -2.180 -0.086 -1.251; C -1.635 -1.381 -1.313; C -0.439 -1.319 -2.061; C -0.273 0.016 -2.495; C -1.337 0.777 -1.989; H -3.070 0.208 -0.718; H -2.066 -2.267 -0.876; H 0.231 -2.137 -2.273; H 0.565 0.386 -3.063; H -1.467 1.842 -2.094; C 1.628 -0.958 1.652; C 0.642 -0.314 2.414; C -0.578 -1.005 2.226; C -0.333 -2.087 1.360; C 1.025 -2.047 0.981; H 2.655 -0.649 1.543; H 0.770 0.585 2.996; H -1.527 -0.736 2.660; H -1.055 -2.824 1.050; H 1.524 -2.721 0.303; Cl 2.732 -0.470 -1.375; Cl -1.241 1.824 1.029; F 1.475 1.567 -0.300; H 2.196 0.884 -0.799"}}, "rates": {"method": "Transition-state theory for this one path, with no tunnelling or recrossing, for a free precursor molecule in 100 Pa of the co-reactant. It's capped where the step or its reverse would outrun the collisions of hard spheres 5 Å across. Where the two bind by over about 90 kJ/mol, most of the precursor can be held as their complex, and reacts more slowly than this. It's the forward rate alone, in the high-pressure limit, so a small molecule at a reactor's pressure can be far slower, and a surface far faster. The rates aren't checked against measurements, and an error of 10 kJ/mol changes one 8-fold at 300 °C. The methods share their entropies, whose error can be tenfold too, and isn't in the spread.", "200 °C": {"log10_of_the_rate_per_s": {"ωB97M-V": 0.8, "PBE0-D3(BJ)": 0.7, "r²SCAN-D4": 2.0, "ωB97M(2)": 0.1, "CCSD(T)": -0.1}, "spread_across_methods_in_powers_of_ten": 2.1, "in_ωB97M-V": {"set_by": "the saddle", "ΔH_kJ_per_mol": 9, "log10_of_the_prefactor_of_exp(−ΔH/RT)_per_s": 1.8}}, "300 °C": {"log10_of_the_rate_per_s": {"ωB97M-V": 1.1, "PBE0-D3(BJ)": 1.0, "r²SCAN-D4": 2.0, "ωB97M(2)": 0.5, "CCSD(T)": 0.3}, "spread_across_methods_in_powers_of_ten": 1.7, "in_ωB97M-V": {"set_by": "the saddle", "ΔH_kJ_per_mol": 8, "log10_of_the_prefactor_of_exp(−ΔH/RT)_per_s": 1.8}}, "400 °C": {"log10_of_the_rate_per_s": {"ωB97M-V": 1.2, "PBE0-D3(BJ)": 1.2, "r²SCAN-D4": 2.0, "ωB97M(2)": 0.7, "CCSD(T)": 0.5}, "spread_across_methods_in_powers_of_ten": 1.5, "in_ωB97M-V": {"set_by": "the saddle", "ΔH_kJ_per_mol": 8, "log10_of_the_prefactor_of_exp(−ΔH/RT)_per_s": 1.9}}}, "species": [{"species": "ZrCp2Cl2", "name": "dichlorobis(cyclopentadienyl)zirconium", "formula": "C10H10Cl2Zr", "spin": "singlet", "starts_relaxed": {"by the learned potential": 32, "by DFT, until clearly higher": 1}, "in_PBE0-D3(BJ)": {"bonds_to_the_centre": [{"ligand": "Cp", "count": 2, "binds": "by 5 of its 5 possible donor atoms", "distances_Å": {"Zr–C": [2.493, 2.501, 2.518, 2.531, 2.534]}, "sum_of_those_bonds'_orders": 1.29, "ligand's_intrinsic_charge_e": -0.2}, {"ligand": "Cl", "count": 2, "distances_Å": {"Zr–Cl": 2.417}, "bond_order": 0.85, "relaxed_force_constant_N_per_m": 170, "ligand's_intrinsic_charge_e": -0.42}], "angles_degrees": {"Cl–Zr–Cl": [100], "Cl–Zr–Cp": [105, 107], "Cp–Zr–Cp": [129]}, "centre's_charge_e": {"intrinsic": 1.25, "Bader": 2.18}, "dipole_moment_D": 4.56, "highest_filled_level_eV": -6.99, "orbital_gap_eV": 5.2, "zero_point_energy_kJ_per_mol": 452.9, "entropy_at_298_K_J_per_mol_K": 470, "strongest_harmonic_infrared_bands_[cm⁻¹,km/mol]": [[285, 21], [354, 81], [362, 37], [831, 336], [1043, 28]], "atoms_Å": "Zr 0.000 0.000 0.000; C -2.323 0.314 -0.920; C -2.142 -1.066 -0.729; C -1.140 -1.504 -1.630; C -0.732 -0.391 -2.394; C -1.444 0.733 -1.945; H -2.987 0.953 -0.359; H -2.672 -1.684 -0.021; H -0.772 -2.513 -1.734; H 0.037 -0.392 -3.148; H -1.317 1.747 -2.290; C 1.544 -0.577 1.920; C 0.311 -0.244 2.502; C -0.642 -1.199 2.090; C 0.023 -2.151 1.279; C 1.369 -1.762 1.169; H 2.458 -0.009 1.996; H 0.111 0.625 3.107; H -1.684 -1.214 2.369; H -0.425 -3.021 0.825; H 2.130 -2.257 0.587; Cl 2.079 0.301 -1.195; Cl -0.395 2.260 0.760"}}, {"species": "HF", "name": "hydrogen fluoride", "formula": "HF", "smiles": "F", "spin": "singlet"}, {"species": "ZrCp2FCl", "name": "chlorobis(cyclopentadienyl)fluorozirconium", "formula": "C10H10ClFZr", "spin": "singlet", "starts_relaxed": {"by the learned potential": 32, "by DFT, until clearly higher": 1}, "in_PBE0-D3(BJ)": {"bonds_to_the_centre": [{"ligand": "Cp", "count": 2, "binds": "by 5 of its 5 possible donor atoms", "distances_Å": {"Zr–C": [2.501, 2.517, 2.529, 2.535, 2.539]}, "sum_of_those_bonds'_orders": 1.24, "ligand's_intrinsic_charge_e": -0.24}, {"ligand": "F", "count": 1, "distances_Å": {"Zr–F": 1.931}, "bond_order": 0.79, "relaxed_force_constant_N_per_m": 322, "ligand's_intrinsic_charge_e": -0.51}, {"ligand": "Cl", "count": 1, "distances_Å": {"Zr–Cl": 2.424}, "bond_order": 0.83, "relaxed_force_constant_N_per_m": 169, "ligand's_intrinsic_charge_e": -0.45}], "angles_degrees": {"Cl–Zr–Cp": [106, 107], "Cl–Zr–F": [101], "Cp–Zr–Cp": [129], "Cp–Zr–F": [105]}, "centre's_charge_e": {"intrinsic": 1.43, "Bader": 2.3}, "dipole_moment_D": 3.96, "highest_filled_level_eV": -6.96, "orbital_gap_eV": 5.61, "zero_point_energy_kJ_per_mol": 454.1, "entropy_at_298_K_J_per_mol_K": 469, "strongest_harmonic_infrared_bands_[cm⁻¹,km/mol]": [[355, 98], [592, 88], [631, 13], [827, 339], [1044, 42]], "atoms_Å": "Zr 0.000 0.000 0.000; C -2.080 -1.060 -0.943; C -1.017 -1.370 -1.829; C -0.616 -0.173 -2.457; C -1.388 0.874 -1.933; C -2.300 0.324 -0.999; H -2.619 -1.765 -0.329; H -0.606 -2.351 -2.013; H 0.201 -0.070 -3.152; H -1.284 1.922 -2.167; H -3.015 0.882 -0.415; C -0.743 -1.374 1.970; C 0.003 -2.239 1.131; C 1.342 -1.806 1.144; C 1.428 -0.675 1.981; C 0.145 -0.420 2.502; H -1.800 -1.440 2.175; H -0.386 -3.085 0.587; H 2.151 -2.230 0.570; H 2.313 -0.085 2.158; H -0.121 0.397 3.153; F 1.701 0.232 -0.883; Cl -0.386 2.230 0.868"}}, {"species": "HCl", "name": "hydrogen chloride", "formula": "HCl", "smiles": "Cl", "spin": "singlet"}], "run_times": ["search over shapes, conformers and spins, with the learned potential OrbMol-v2, 4 runs (2 to 23 atoms): 9 to 144 s each on 4 vCPUs (AMD EPYC).", "PBE0-D3(BJ) relaxations and vibrations, in the DFT code, 2 runs (23 atoms): 236 to 294 s each on 16 vCPUs (AMD EPYC).", "single points in four functionals, with PBE0's charges and bond orders, in the DFT code, 3 runs (23 to 25 atoms): 147 to 182 s each on 16 vCPUs (AMD EPYC).", "PBE0-D3(BJ) relaxations and vibrations, in the DFT code, 2 runs (2 atoms): 4 s each on 4 vCPUs (AMD EPYC).", "single points in four functionals, with PBE0's charges and bond orders, in the DFT code, 2 runs (2 atoms): 8 to 9 s each on 4 vCPUs (AMD EPYC).", "PBE0 single points without and with spin–orbit coupling, in the DFT code, 3 runs (23 to 25 atoms): 35 to 65 s each on 8 vCPUs (AMD EPYC).", "CCSD(T) in a triple-zeta basis, and MP2 in a quadruple-zeta one, in the DFT code, 2 runs (23 atoms): 43 to 44 s each on one H200.", "PBE0 single points without and with spin–orbit coupling, in the DFT code, 2 runs (2 atoms): 3 s each on 4 vCPUs (AMD EPYC).", "CCSD(T) in a triple-zeta basis, and MP2 in a quadruple-zeta one, in the DFT code, 2 runs (2 atoms): 3 s each on 4 vCPUs (AMD EPYC).", "search for the saddle point, with the learned potential OrbMol-v2 (25 atoms): 584 s on 4 vCPUs (AMD EPYC).", "PBE0-D3(BJ) saddle search and vibrations, in the DFT code (25 atoms): 316 s on 16 vCPUs (AMD EPYC).", "CCSD(T) in a triple-zeta basis, and MP2 in a quadruple-zeta one, in the DFT code (25 atoms): 72 s on one H100."]}